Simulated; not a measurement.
{"formula": "AlAs", "space_group": "F-43m", "property": "a dopant's or impurity's charge states, levels and formation energy", "of": {"defect": "interstitial Na"}, "series": ["Guests between the atoms in AlAs (F-43m)", "Na between the atoms in different crystals"], "results": {"r²SCAN": {"method": {"name": "r²SCAN supercell at one k-point, searched from several starting structures in PBEsol, corrected for its size, and set against HSE06's band edges, with the energies of the states that are stable or nearly so from a larger supercell of 128 atoms", "program": "VASP 6.6.1 for the supercells and the alignment of the band edges, and our DFT code for the host's permittivities, gap in HSE06 and competing phases, with our own scripts for the search, the relaxations and the size correction", "known_error": "As it's run here, against 10 measured levels of interstitials (all in Si or Ge), this method was 0.08 eV off on average, or 7% of the gap (18% at worst), where guessing mid-gap is 27% off. Any that it didn't find in the gap (2) count as at its edge. That passed our mark. The tests of the method as it's run here weren't blind: the calculation, and our rules for which values count, were refined after results on those cases had been seen, though nothing was fitted to them. Formation energies were checked only for 8 interstitial 3d metals in Si, and were 0.43 eV (16%) from measured ones on average, and mostly too low.", "formation_energies": "They are VASP's, all raised by 0.03 eV, which is our DFT code's difference from it on single points at a charge of +1, each with its own elements. That is because VASP's PAW files here are lighter."}, "values": {"host_band_gap_in_HSE06_eV": 2.09, "stable_charges": [1, 0], "transition_levels": [{"charges": "+1/0", "rests_on": "a hydrogen-like model with r²SCAN's band mass", "above_valence_band_eV": 2.05, "below_conduction_band_eV": 0.04, "kind": "shallow donor"}], "formation_energy_with_fermi_level_at_valence_band_top_eV": {"+1": 0.21, "0": 2.25}, "formation_energy_with_fermi_level_in_mid_gap_eV": 1.25, "growth_for_these_energies": {"favours_the_defect": "most", "chemical_potentials_from_elements_at_0_K_eV": {"Na": -0.49}, "in_equilibrium_with": ["elemental Al", "solid Na₃Al₂As₃ (structure by analogy)"]}}, "bader_charges": {"method": "Bader's partition of r²SCAN's density in our DFT code, on VASP's structures and spins, in units of e. They are usually much smaller than formal charges.", "by_the_cell's_charge": {"+1": {"guest": 0.78, "nearest_neighbours": [{"element": "Al", "count": 4, "mean_charge": 2.05, "in_the_perfect_crystal": 2.11}, {"element": "As", "count": 6, "mean_charge": -2.09, "in_the_perfect_crystal": -2.11}]}}}, "second_code": {"method": "Our DFT code repeated the stable states in r²SCAN as single points on VASP's structures and spins, with its own PAW files and its own energies of the elements. It then searched each for a lower electronic state, with the spin free and the atoms held. The structures, the band edges, any change in a larger supercell and any hydrogen-like estimate are taken from the first calculation, so those aren't checked.", "formation_energy_from_the_elements_in_mid_gap": {"VASP_eV": 0.73, "dft_eV": 0.76, "difference_as_percent": 4.7}, "search_by_charge": {"+1": "It found no state more than 0.05 eV lower."}}}, "HSE06": {"method": {"name": "HSE06 supercell at one k-point, with the atoms relaxed from where r²SCAN left them after a search in PBEsol, and corrected for its size, with r²SCAN's changes of energy in a larger supercell of 128 atoms", "program": "Our DFT code, after the semilocal runs in VASP 6.6.1, with our own scripts for the search, the relaxations and the size correction", "known_error": "As it's run here, against 9 measured levels of interstitials (all in Si or Ge), this method was 0.13 eV off on average, or 12% of the gap (28% at worst), where guessing mid-gap is 26% off. Any that it didn't find in the gap (2) count as at its edge. That missed our pass mark, since it lacked over a fifth of the levels. It gave no value for 1 more. The tests of the method as it's run here weren't blind: the calculation, and our rules for which values count, were refined after results on those cases had been seen, though nothing was fitted to them."}, "values": {"host_band_gap_eV": 2.09, "stable_charges": [1, 0], "transition_levels": [{"charges": "+1/0", "rests_on": "a hydrogen-like model with r²SCAN's band mass", "above_valence_band_eV": 2.05, "below_conduction_band_eV": 0.04, "kind": "shallow donor"}]}}, "DD-RSH-CAM": {"method": {"name": "DD-RSH-CAM supercell at one k-point, with the atoms relaxed from where r²SCAN left them after a search in PBEsol, and corrected for its size, with r²SCAN's changes of energy in a larger supercell of 128 atoms", "program": "Our DFT code, after the semilocal runs in VASP 6.6.1, with our own scripts for the search, the relaxations and the size correction", "known_error": "As it's run here, against 9 measured levels of interstitials (all in Si or Ge), this method was 0.23 eV off on average, or 20% of the gap (54% at worst), and mostly too high, where guessing mid-gap is 26% off. Any that it didn't find in the gap (2) count as at its edge. That missed our pass mark, since it lacked over a fifth of the levels. It gave no value for 1 more. The tests of the method as it's run here weren't blind: the calculation, and our rules for which values count, were refined after results on those cases had been seen, though nothing was fitted to them."}, "values": {"host_band_gap_eV": 2.23, "stable_charges": [1, 0], "transition_levels": [{"charges": "+1/0", "rests_on": "a hydrogen-like model with r²SCAN's band mass", "above_valence_band_eV": 2.19, "below_conduction_band_eV": 0.04, "kind": "shallow donor"}]}}}, "agreement": "The functionals r²SCAN, HSE06 and DD-RSH-CAM agree that this defect can turn positive (a donor level), and that it is stable at a charge of +1 and 0. A level counts here however deep it is, and needn't dope the crystal. The one level that can be compared is (+1/0): r²SCAN, HSE06 and DD-RSH-CAM make it shallow by the same hydrogen-like model, and differ by under 1% of the gap. These results aren't independent: the hybrids start from r²SCAN's structures and spins, or from each other's, and try no other charge, and r²SCAN takes HSE06's band edges.", "formation_energy_from_the_elements_in_mid_gap": {"about": "The guest comes from its element at 0 K, and any atom that it replaces returns to its own, so no compound limits their chemical potentials. The Fermi level is in the middle of HSE06's gap, and each method has its own lowest charge there. The elements have r²SCAN's structures and magnetic orders in each method, but for weak moments and moves worth under 0.05 eV, and any change that r²SCAN found in a larger supercell is added in each. Unless it's noted otherwise, the r²SCAN and rev-vdW-DF2 values are VASP's, shifted by our DFT code's difference from it on single points in r²SCAN. The HSE06 value comes from the same code and supercells as its levels, with no dispersion forces. The rev-vdW-DF2 value comes from single points in VASP on r²SCAN's structures and spins, at each charge within 0.5 eV of the lowest in r²SCAN. HSE06's and rev-vdW-DF2's formation energies haven't been checked against measurements.", "r²SCAN": {"program": "VASP, shifted towards our DFT code", "charge": 1, "energy_eV": 0.76}, "HSE06": {"program": "our DFT code", "charge": 1, "energy_eV": 0.88, "by_charge_with_fermi_level_at_valence_band_top_eV": {"+1": -0.17}}, "rev-vdW-DF2": {"program": "VASP, shifted towards our DFT code", "charge": 1, "energy_eV": 0.9}, "agreement": {"on_the_sign": "they agree", "spread_eV": 0.14, "spread_as_percent_of_the_mean_size": 17}}, "explaining_quantities": {"about": "These are for the first supercell, and the charges that came out stable, except those whose energy is only an estimate. Each functional relaxes from the last one's structure, and stops once it's predicted to gain under 8 meV more (16 in r²SCAN, after its first step), so distances may be a few hundredths of an Å off its own minimum, or still the last one's. One k-point can split bonds that should be equal, by as much as 6% for a soft centre in a narrow gap, and so a splitting of that size doesn't show a real distortion. A guest's move off its site may be false too. Orbitals are Kohn–Sham ones at the supercell's one k-point, which misses the band edges, and count from that functional's own valence-band top with no correction for the cell's charge, so they aren't transition levels. The nearest atoms needn't all be bonded.", "host_band_edges_on_r²SCAN's_structure_with_the_mean_potentials_aligned": {"r²SCAN": {"valence_band_top_eV": 0.0, "conduction_band_bottom_eV": 1.81}, "HSE06": {"valence_band_top_eV": -0.24, "conduction_band_bottom_eV": 1.85}}, "host_static_permittivity_in_r²SCAN_principal_values": [10.2, 10.2, 10.2], "r²SCAN": {"moments_and_shares": "within VASP's atomic spheres", "by_charge": {"+1": {"nearest_atoms_Å": {"Al": [2.63, 2.63, 2.64, 2.64], "As": [2.85, 2.85, 2.85, 2.85, 2.86, 2.86]}, "largest_move_of_a_host_atom_Å": 0.18, "the_cell's_moment_μB": 0, "highest_filled_orbital": {"eV": -0.13, "percent_on_the_guest": 0}, "lowest_empty_orbital": {"eV": 2.29, "percent_on_the_guest": 1}}}}, "HSE06": {"moments_and_shares": "Hirshfeld's and Voronoi's, in our DFT code", "by_charge": {"+1": {"nearest_atoms_Å": {"Al": [2.64, 2.64, 2.65, 2.65], "As": [2.84, 2.84, 2.84, 2.84, 2.84, 2.85]}, "largest_move_of_a_host_atom_Å": 0.2, "the_cell's_moment_μB": 0, "highest_filled_orbital": {"eV": -0.18, "percent_on_the_guest": 0}, "lowest_empty_orbital": {"eV": 2.59, "percent_on_the_guest": 1}}}}, "DD-RSH-CAM": {"moments_and_shares": "Hirshfeld's and Voronoi's, in our DFT code", "by_charge": {"+1": {"nearest_atoms_Å": {"Al": [2.64, 2.64, 2.65, 2.65], "As": [2.84, 2.84, 2.84, 2.84, 2.84, 2.85]}, "largest_move_of_a_host_atom_Å": 0.2, "the_cell's_moment_μB": 0, "highest_filled_orbital": {"eV": -0.18, "percent_on_the_guest": 0}, "lowest_empty_orbital": {"eV": 2.73, "percent_on_the_guest": 1}}}}}, "structure": {"host": {"relaxed_in": "r²SCAN", "relaxed_by": "our DFT code", "cell": {"a": 5.679}, "sites": [["Al", "4a", 0, 0, 0], ["As", "4c", 0.25, 0.25, 0.25]], "starting_structure": "a measured one from the Crystallography Open Database"}, "defect_in_r²SCAN": {"supercell_vectors_Å": [[-8.518, 0.0, 8.518], [0.0, 8.518, 8.518], [-8.518, 8.518, 0.0]], "the_16_nearest_atoms_from_the_guest_by_charge_Å": {"+1": [["Al", -1.51, -1.53, 1.52], ["Al", 1.52, -1.53, -1.52], ["Al", 1.53, 1.51, 1.53], ["Al", -1.52, 1.52, -1.53], ["As", 0.0, 2.85, 0.0], ["As", -2.85, -0.01, 0.0], ["As", 0.0, -0.01, -2.85], ["As", 2.85, -0.01, 0.0], ["As", 0.0, -0.01, 2.86], ["As", 0.0, -2.86, 0.0], ["Al", -1.43, 4.25, 1.43], ["Al", 1.43, 4.26, -1.43], ["Al", -4.26, 1.42, 1.43], ["Al", -1.43, 1.42, 4.27], ["Al", 1.43, 1.42, -4.26], ["Al", 4.27, 1.42, -1.43]]}}}, "notes": {"on all the methods": ["Charges from +1 to −1 were calculated, in a supercell of 54 atoms whose images lie 12.0 Å apart. There, at one mean-value k-point, away from Γ, VASP relaxed twelve defect structures with PBEsol, and then, with r²SCAN, the best at each charge that the defect held. A relaxation stops, often at its first step in the second functional, once it is predicted to gain under 4 meV more in the first or 8 meV in the second (16 after its first step), and that gain is counted. One that runs out of steps may have up to 50 meV left. The size correction (after Kumagai and Oba) uses a static permittivity of 10.3. Of the structures in PBEsol, 4 began from random places, at a charge of +1. Where PBEsol left other forms near the best there, the lowest few were relaxed in r²SCAN too. That stage found no clearly lower state that is counted.", "Only its likeliest places and some random ones were calculated, so a lower one may have been missed.", "A guest that takes a host atom's site, and leaves that atom between the others, can count as this defect too, but the search often misses such forms. The values aren't compared with those of the two as separate defects, which may cost less.", "Only the nearest neighbours are listed, so longer bonds may be left out.", "Every value leaves out spin–orbit coupling, which in r²SCAN narrows the host's gap by 0.09 eV (5%).", "The host was relaxed with its symmetry kept. On a coarser k-mesh that both codes took, VASP's gap with the supercell's PAW files differs from our DFT code's in HSE06 by +0.011 eV (+0.5%), and in DD-RSH-CAM by +0.055 eV (+2.5%). The conduction-band bottom is set by our DFT code's gap, so depths below it from VASP's cells would change by as much against VASP's own.", "DD-RSH-CAM's share of exact exchange comes from the electronic permittivity in r²SCAN, and wasn't made self-consistent. Fitted to the screening in the random-phase approximation on r²SCAN's bands, its inverse range is 1.19 Å⁻¹.", "The search can still miss a lower structure. In 91 settled defects of a random sample, twelve further random starting structures at each charge that they held lowered the least energy at some Fermi level by over 0.1 eV in 11, in r²SCAN's first supercell. The median of those falls was 0.4 eV (17% of the gap), and the largest 1.9 eV. Counting unstable charges too, 27 of 424 states fell by over 0.1 eV. This record's values include no such further random structures.", "To scale any error here, 0.1 eV is 4.8% of this crystal's gap in HSE06. The tests and other runs of ours that the methods' notes cite mostly used earlier builds of the programs."], "on r²SCAN": ["Aligned by the mean electrostatic potential, HSE06's valence-band top lies 0.24 eV below r²SCAN's, and its conduction-band bottom 0.05 eV above r²SCAN's, whose gap is 1.81 eV with the supercell's settings. Unless it is said below, a deep level stays put while those edges move, so its depth changes by that edge's shift.", "With r²SCAN, VASP also relaxed the states that are stable or nearly so in a larger supercell, of 128 atoms whose images lie 16.1 Å apart, and corrected them likewise. That changed their energies by −0.04 eV at +1. The results include those changes, while the structures are the first cell's. Any other charge takes the change of the nearest one that was repeated. Counting from the valence-band top, the first cell alone gave (+1/0) shallow, about 0.042 eV from the conduction-band bottom by a hydrogen-like model.", "The level (+1/0) is shallow: no deeper state of its electron was found by a search that began in PBEsol, and a hydrogen-like model with a calculated band mass of 0.33 free-electron masses binds it by roughly 0.042 eV.", "At a charge of +1, it has 4 Al at 2.64 Å and 6 As at 2.85 Å.", "From its element at 0 K, whatever else that would form, it costs 0.49 eV less.", "The chemical potentials rest on energies at 0 K in r²SCAN, by our DFT code, of the elements, the host and any competing phases, each relaxed within its symmetry and searched for lower magnetic states in small cells. Those phases were picked from lists of known and predicted crystals by earlier calculations and learned potentials' estimates, so one may have been missed. Unmeasured cells that seem to be only the host with a little of the guest weren't counted.", "The potentials depend on a compound of which our lists have no measured structure. If it isn't really so stable, the defect would usually cost less."], "on HSE06": ["Our DFT code then relaxed the perfect cell and two of the defect's structures in HSE06, on the same lattice. The perfect cell's atoms hardly moved. The valence-band top is the perfect cell's highest level, moved by HSE06's step from its k-point to the true top, and the gap of 2.1 eV is HSE06's by our DFT code.", "At each structure's end our DFT code searched for a lower electronic state, with the net spin free. The atoms were held in that search, so it can miss a state that is lower only once they have moved. For the states that count it found none more than 0.03 eV lower.", "With r²SCAN, VASP also relaxed the states that are stable or nearly so in a larger supercell, of 128 atoms whose images lie 16.1 Å apart, and corrected them likewise. That changed their energies by −0.04 eV at +1. HSE06 wasn't run in that cell, and its energies at those charges are given the same changes. Any other charge takes the change of the nearest one that was repeated.", "As the Fermi level rises through the gap, the defect's charge goes from +1 to 0. (+1/0) is shallow: no deeper state of its electron was found, and a hydrogen-like model with a calculated band mass of 0.33 free-electron masses binds it by roughly 0.042 eV. No negative state was found to be stable in the gap.", "Counting from the valence-band top, the study from r²SCAN's energies, in the same gap, has (+1/0) shallow, about 0.042 eV from the conduction-band bottom by a hydrogen-like model.", "At a charge of +1, it has 4 Al at 2.65 Å and 6 As at 2.84 Å.", "In HSE06 some of the charge is in a band at a charge of 0, so that state is left out.", "The defect's own relaxation in HSE06 gained 0.01 eV at +1.", "These further numbers aren't settled. A state at a charge of 0 isn't counted, since some of the charge is in a band. If it is counted, then by HSE06's own states, at +1 and 0, (+1/0) lies 0.23 eV inside the conduction band. The energy of so spread an electron depends on the cell. At its one k-point, the perfect crystal's lowest empty level lies 0.57 eV above the conduction-band bottom, and the electron gains up to 0.11 eV by exchange with itself.", "A shallow level's depth isn't the hybrid's own, since the model takes the mass and permittivity that the study in r²SCAN used."], "on DD-RSH-CAM": ["Our DFT code then relaxed the perfect cell and two of the defect's structures in DD-RSH-CAM, on the same lattice. The perfect cell's atoms hardly moved. The valence-band top is the perfect cell's highest level, moved by DD-RSH-CAM's step from its k-point to the true top, and the gap of 2.2 eV is DD-RSH-CAM's by our DFT code. DD-RSH-CAM's share of exact exchange falls from 100% at short range to 12% at long range, which is the inverse of the crystal's electronic permittivity, and is half way between at 0.4 Å.", "At each structure's end our DFT code searched for a lower electronic state, with the net spin free. The atoms were held in that search, so it can miss a state that is lower only once they have moved. For the states that count it found none more than 0.03 eV lower.", "With r²SCAN, VASP also relaxed the states that are stable or nearly so in a larger supercell, of 128 atoms whose images lie 16.1 Å apart, and corrected them likewise. That changed their energies by −0.04 eV at +1. DD-RSH-CAM wasn't run in that cell, and its energies at those charges are given the same changes. Any other charge takes the change of the nearest one that was repeated.", "As the Fermi level rises through the gap, the defect's charge goes from +1 to 0. (+1/0) is shallow: no deeper state of its electron was found, and a hydrogen-like model with a calculated band mass of 0.33 free-electron masses binds it by roughly 0.042 eV. No negative state was found to be stable in the gap.", "Counting from the valence-band top, the study from r²SCAN's energies, in HSE06's gap of 2.1 eV, has (+1/0) shallow, about 0.042 eV from the conduction-band bottom by a hydrogen-like model.", "At a charge of +1, it has 4 Al at 2.65 Å and 6 As at 2.84 Å.", "In DD-RSH-CAM some of the charge is in a band at a charge of 0, so that state is left out.", "The defect's own relaxation in DD-RSH-CAM gained 0.01 eV at +1.", "These further numbers aren't settled. A state at a charge of 0 isn't counted, since some of the charge is in a band. If it is counted, then by DD-RSH-CAM's own states, at +1 and 0, (+1/0) lies 0.12 eV inside the conduction band. The energy of so spread an electron depends on the cell. At its one k-point, the perfect crystal's lowest empty level lies 0.56 eV above the conduction-band bottom, and the electron gains up to 0.21 eV by exchange with itself.", "A shallow level's depth isn't the hybrid's own, since the model takes the mass and permittivity that the study in r²SCAN used."]}, "run_times": ["HSE06 single point, with a search for lower states, in our DFT code (54 atoms): 133 s on 8 vCPUs (AMD EPYC).", "HSE06 relaxation, with a search for lower states, in our DFT code, 3 runs (54 to 55 atoms): 56 to 374 s each on 8 vCPUs (AMD EPYC, Intel Xeon).", "HSE06 band edges of the host in our DFT code (2 atoms): 4 s on 16 vCPUs (AMD EPYC).", "DD-RSH-CAM single point, with a search for lower states, in our DFT code (54 atoms): 137 s on 8 vCPUs (AMD EPYC).", "DD-RSH-CAM relaxation, with a search for lower states, in our DFT code, 3 runs (54 to 55 atoms): 70 to 410 s each on 8 vCPUs (AMD EPYC, Intel Xeon).", "DD-RSH-CAM band edges of the host in our DFT code (2 atoms): 8 s on 16 vCPUs (AMD EPYC).", "HSE06 single point of a reference in our DFT code (1 atoms): 14 s on 8 vCPUs (AMD EPYC).", "r²SCAN single point, with a search for lower states, in our DFT code, 2 runs (54 to 55 atoms): 31 to 47 s each on 8 vCPUs (AMD EPYC, Intel Xeon).", "r²SCAN single point of a reference in our DFT code (1 atoms): 5 s on 8 vCPUs (Intel Xeon)."]}